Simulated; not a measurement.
{"formula": "V2CrFe", "space_group": "Fm-3m", "property": "plasma frequency and Fermi velocity", "method": {"name": "r²SCAN", "program": "The DFT code and BoltzTraP2 26.3.1", "known_error": "In our tests on 28 metals, its plasma frequencies missed the measured ones by 13% in the median and were mostly too high, most of all in the magnets Fe and FeSn, at 1.7 and 2.6 times the measured."}, "notes": ["BoltzTraP2 interpolated the bands from 145 irreducible k-points. The sums over the Fermi surface are at 300 K, without spin–orbit coupling. The plasma frequency is Drude's, unscreened. All electrons are taken to have one mean free path λ, which isn't calculated. Correlations that make electrons heavier are left out.", "These are the figures of the magnetic order that is given, and can change much with that order.", "The remaining notes are on the crystal's structure and ground state.", "r²SCAN puts the magnetic metals Cr, Fe and Co too low in energy beside many of their compounds, so one that has been made can seem unstable, most of all where that element is among its competing phases.", "r²SCAN can give a metal moments that are too large, or that the real one lacks, and can choose the wrong order."], "values": {"plasma_frequency_eV": 4.39, "rms_fermi_velocity_1e5_m_per_s": 4.34, "resistivity_times_mean_free_path_1e-16_ohm_m2": 11.6, "spin_polarisation_of_current_percent": -1}, "structure": {"cell": {"a": 5.881}, "sites": [["V", "8c", 0.25, 0.25, 0.25], ["Cr", "4a", 0, 0, 0], ["Fe", "4b", 0.5, 0.5, 0.5]], "relaxed_in": "r²SCAN", "starting_structure": "a calculated one from the Open Quantum Materials Database"}, "ground_state": {"method": "r²SCAN", "program": "dft", "energy_above_hull_meV_per_atom": 8, "magnetic_order": "ferrimagnetic"}, "notes_on_the_results": {"notes": ["The mean plasma frequency is 3.09 eV for the majority spin and 3.13 eV for the minority spin, which add in squares. In these sums the two spins have 0.29 and 0.21 states per eV and atom, with root-mean-square velocities of 4.01 and 4.75 × 10⁵ m/s. With one relaxation time, the current's spin polarisation is 1%, in favour of the minority spin."]}, "run_times": {"this_property": ["r²SCAN single point with band energies, 3 runs (4 atoms, 16×16×16 k-mesh, spin-polarised): from 15 s (bands at 56 k-points) to 21 s (bands at 320 k-points) on 4 vCPUs (AMD EPYC), summing to 51 s.", "BoltzTraP2, band interpolation and Boltzmann transport, 2 runs (4 atoms): 14 s (10 bands, 145 irreducible k-points) and 15 s (9 bands, 56 irreducible k-points) on 4 vCPUs (Intel Xeon).", "Together these used 5.3 vCPU-minutes."]}}